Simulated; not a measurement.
{"formula": "Tl6ReCl12", "space_group": "R-3", "property": "electric field gradients and quadrupole couplings", "method": {"name": "r²SCAN+rVV10", "program": "dft", "known_error": "In our tests on 74 crystals, none a known magnet or with a U, 83 quadrupole couplings lay typically 10% from the measured ones, but small ones can be far off, and in four salts with nearly degenerate d orbitals Fe's Mössbauer splittings were mostly 1.6 to 3 times too large."}, "notes": ["The gradients are for atoms at rest. Vzz is the tensor's principal value of largest size. A coupling is the size of eQVzz/h, for the isotope's tabulated quadrupole moment Q (Stone, IAEA, INDC(NDS)-0833, 2021). A site's number counts its element's sites in the structure's order. The gradients are calculated with harder PAW data than usual, which can change the gradients at elements other than Re by about a tenth.", "Spin–orbit coupling is left out, which can move the gradients at and beside Tl and Re. In our tests it moved some heavy elements' by next to nothing, and Bi's in Bi₂Se₃ by over half.", "The gradients are those of the magnetic state, whose order, uneven filling of the orbitals or slight distortion can give a site a gradient or an asymmetry that the structure's symmetry forbids. Where it makes a site's atoms differ, the largest is given. An NQR line leaves out the hyperfine field of that order, which would split it.", "The remaining notes are on the crystal's structure and ground state.", "Without a U, r²SCAN+rVV10 can turn an insulating oxide or halide with moments into a metal.", "The magnetic orders were compared without spin–orbit coupling, which is strong on Re, and can change which is lowest.", "r²SCAN+rVV10 can give a metal moments that are too large, or that the real one lacks, and can choose the wrong order."], "structure": {"cell": {"a": 12.755, "c": 11.794}, "sites": [["Tl", "18f", 0.0482, 0.2746, 0.6206], ["Re", "3a", 0, 0, 0], ["Cl", "18f", 0.0364, 0.2033, 0.377], ["Cl", "18f", 0.068, 0.1722, 0.8876]], "relaxed_in": "r²SCAN+rVV10", "starting_structure": "a calculated one from the Alexandria database"}, "values": {"sites": {"Tl": {"Vzz_1e21_V_per_m2": 10.9, "asymmetry": 0.42}, "Re": {"Vzz_1e21_V_per_m2": 1.61, "asymmetry": 0.0, "Vzz_axis": "along c", "isotope": "187Re", "quadrupole_coupling_size_MHz": 75.6, "highest_NQR_line_MHz": 22.7}, "Cl1": {"Vzz_1e21_V_per_m2": 5.52, "asymmetry": 0.64, "isotope": "35Cl", "quadrupole_coupling_size_MHz": 10.9, "highest_NQR_line_MHz": 5.82}, "Cl2": {"Vzz_1e21_V_per_m2": 13.2, "asymmetry": 0.04, "isotope": "35Cl", "quadrupole_coupling_size_MHz": 26.0, "highest_NQR_line_MHz": 13.0}}}, "ground_state": {"method": "r²SCAN+rVV10", "program": "dft", "energy_above_hull_meV_per_atom": 134, "magnetic_order": "ferromagnetic"}, "notes_on_the_results": {"notes": ["By Löwdin's projections, Re's d orbitals hold 5.29 electrons, and dxy + dx²−y² − (dxz + dyz)/2 − dz² is 0.00, with z along the axis of Vzz. These counts move charge from anions to cations, so they compare only between sites with like neighbours, and to about 0.03 electron. A positive imbalance makes Vzz more positive, but uneven p orbitals, which aren't counted, often outweigh it.", "At Tl, Cl1 and Cl2, a coarser mesh of k-points may change the gradient by up to a quarter, or by 0.04 × 10²¹ V/m² where it is small.", "The remaining notes are on the crystal's structure and ground state.", "The ground state's Fermi level lies about 0.2 eV below a gap of about 0.9 eV, with 2 holes between them for every 19 atoms."]}, "run_times": {"this_property": ["r²SCAN+rVV10 single point with electric field gradients, 2 runs (19 atoms, spin-polarised, 800 eV cutoff): 3.0 min (160 k-points) and 4.4 min (325 k-points) on 16 vCPUs (Intel Xeon).", "r²SCAN+rVV10 single point (19 atoms, 160 k-points, spin-polarised): 83 s on 16 vCPUs (Intel Xeon).", "Together these used 2.4 vCPU-hours."]}}